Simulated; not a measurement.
{"formula": "Y2Ni4Ga3Sn", "space_group": "P-4m2", "property": "magnetic ground state among collinear orders", "method": {"name": "r²SCAN", "program": "dft", "known_error": "On metals of V to Ni other than oxides and halides in our tests, it told rightly whether a magnet has a net moment or is an antiferromagnet in 82 of 96, made strong magnets' net moments 14% too large on average, and gave moments to 13 of 22 that have no magnetic order. Its competing phases and elements may have used any of our builds. Put on one zero, their energies agreed within 0.13 meV per atom in nine of ten, but about one magnetic run in fifty ended in another state."}, "notes": ["The moments are spins alone, and a site's is that within a sphere whose radius is about 0.4 of its atom's shortest bond.", "A label such as Ni1 counts that element's sites, in the structure's order.", "The values with spin–orbit coupling rest on a further run, with no atom moved and the spins started along c. All the others leave it out.", "Moments that are too large can reverse the polarisation's sign, as they do in iron.", "In our tests r²SCAN made most magnetic metals' net moments too large, a few by over half. A weak moment can be several times too large, and even a large one may not be real."], "caution": "Some of these results are doubtful; see the notes after them.", "structure": {"cell": {"a": 4.107, "c": 9.92}, "sites": [["Y", "2g", 0, 0.5, 0.2387], ["Ni", "1a", 0, 0, 0], ["Ni", "1b", 0.5, 0.5, 0], ["Ni", "2g", 0, 0.5, 0.6446], ["Ga", "1c", 0.5, 0.5, 0.5], ["Ga", "2g", 0, 0.5, 0.8796], ["Sn", "1d", 0, 0, 0.5]], "relaxed_in": "r²SCAN", "starting_structure": "a calculated one from the Alexandria database"}, "values": {"magnetic_order": "ferromagnetic", "kind_of_order_is_decided_in_this_method": false, "net_moment_μB_per_formula_unit": 0.68, "magnetisation_T": 0.047, "site_moments_μB": {"Ni1": 0.34, "Ni2": 0.33}, "spin_polarisation_at_fermi_level_percent": -5, "with_spin_orbit": {"sizes_of_spin_moments_μB": {"Ni": {"from": 0.01, "to": 0.37}}, "net_spin_moment_μB_per_formula_unit": 0.86}, "without_it_on_the_same_k_points": {"sizes_of_spin_moments_μB": {"Ni": {"from": 0.01, "to": 0.38}}, "net_spin_moment_μB_per_formula_unit": 0.87}, "list_of_orders": [{"order": "spins opposed in all of the Ni1–Ni1 pairs at 9.92 Å", "energy_meV_per_magnetic_atom": -0.9}, {"order": "parallel spins", "energy_meV_per_magnetic_atom": 0}, {"order": "no moments", "energy_meV_per_magnetic_atom": 1.3}]}, "ground_state": {"method": "r²SCAN", "program": "dft", "energy_above_hull_meV_per_atom": 39}, "notes_on_the_results": {"notes": ["By their coarse meshes of k-points, the list's energies can be several meV off.", "The polarisation is averaged over about 0.1 eV, and is negative since it favours the minority spin.", "The magnetic order is undecided, since the lowest states are too close to rank with confidence. One of them has opposed spins and no net moment, and the values are for another. DFT often gives a metal weak moments that the real one lacks, so this one's may not be real.", "This is the lowest state found from 11 collinear starts. The list's distances and energies, per magnetic atom, are from rougher runs with fewer k-points, on the structure relaxed from parallel spins. With the full k-points, and relaxed only where that promised a gain, the best other state lies 0.5 meV per magnetic atom higher. The atoms that count as magnetic here are half of the Ni."]}}